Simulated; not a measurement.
{"material": "amorphous Lu₀.₇Y₀.₃O₁.₅ on GaN", "family": "amorphous insulators on GaN and silicon carbide", "design": {"channel": "GaN", "host": "Lu", "guest": "Y", "share": 0.3, "nitrogen": 0}, "what": "one cell of amorphous Lu₀.₇Y₀.₃O₁.₅", "formula": "Lu28Y12O60", "method": "Quenched from the melt with the learned potential PET-MAD, which also gave the vibrations, and relaxed with its cell in r²SCAN (our DFT code). The gap with vibrations is from one snapshot, so its difference from the gap at rest is noisy. A gap is at Γ. It passes over one filled level for every 20 anions, and up to as many empty ones that are spread over fewer than ten atoms. The optical permittivity is from r²SCAN in VASP.", "check_against_measurements": {"summary": "Barriers for holes were compared with 18 photoemission values from three groups, mostly of simple oxides on GaN. A change of insulator within one group's values was 0.63 eV off, against 1.03 eV for predicting no change, but among the metal oxides alone it was hardly better than predicting no change. Barriers for electrons failed the same check (1.6 eV off, no better than no change), and oxynitrides, the interface's own dipole and the other properties are unchecked.", "properties": {"barrier for holes": {"bar": "missed, with an error in a change of 0.63 eV, where 0.5 was allowed and predicting no change gives 1.03", "least_change_taken_as_resolved": "0.65 eV"}}, "failed": {"barrier for electrons": "an error in a change of 1.63 eV, against a bar of 0.50 and 1.60 for predicting no change"}}, "known_limit": "Against 12 measured cases on GaN and SiC, ten of this method's conduction edges were within about 0.8 eV, as often high as low. MgO's was about 3 eV too low, and that of an oxide of Al and Ti 1.5 eV too high. So a change in the barrier for electrons between insulators was no better than predicting none.", "caveats": ["By our own rule, a cell is partly crystallised if its cations' strongest Bragg peak is over half a perfect crystal's. Glassy ones have 0.15 to 0.4 of it, and some lie between.", "The hybrid's gaps of these glasses can miss those of real films by about 2 eV either way. Silica's is 9.9 eV against a measured 8.9 (Afanas'ev and Stesmans, 2000), and MgO's barriers on GaN are 2.3 eV for holes and 0.1 for electrons, against a measured 1.2 and 2.8 (Supardan and colleagues, 2019)."], "quench_ps": 14.7, "partly_crystallised": true, "density_g_cm3": 7.989, "optical_permittivity_zz": 3.752, "gap_ev": {"r2scan": 3.927, "hse06": 5.052, "dielectric_dependent_pbe0": 5.935, "dielectric_dependent_pbe0_with_vibrations": 5.605}, "cations": {"Lu": {"anions_around": 5.857, "median_bond_angstrom": 2.216}, "Y": {"anions_around": 6.5, "median_bond_angstrom": 2.31}}, "largest_force_left_ev_angstrom": 0.022, "structure_from_learned_potential": {"lattice_angstrom": [[11.318, 0.0, 0.0], [0.0, 11.318, 0.0], [0.0, 0.0, 11.318]], "sites_fractional": [["O", 0.1446, 0.67, 0.0222], ["Y", 0.3732, 0.0234, 0.1659], ["O", 0.3208, 0.1895, 0.0652], ["O", 0.6824, 0.027, 0.79], ["Lu", 0.7065, 0.372, 0.4728], ["Y", 0.5329, 0.9553, 0.9044], ["O", 0.8026, 0.9636, 0.0616], ["Lu", 0.9602, 0.62, 0.5418], ["O", 0.5531, 0.038, 0.2747], ["O", 0.8473, 0.2719, 0.3683], ["Lu", 0.6357, 0.6868, 0.4507], ["O", 0.4189, 0.5827, 0.1127], ["Y", 0.5291, 0.4705, 0.2465], ["O", 0.9048, 0.2068, 0.8481], ["O", 0.556, 0.3553, 0.5986], ["Lu", 0.8358, 0.1146, 0.4639], ["Lu", 0.6426, 0.8605, 0.681], ["Lu", 0.2613, 0.8007, 0.962], ["O", 0.2228, 0.6744, 0.3097], ["Lu", 0.0036, 0.3717, 0.4671], ["O", 0.6379, 0.7899, 0.874], ["O", 0.4397, 0.8493, 0.0552], ["Y", 0.2043, 0.3825, 0.6998], ["Lu", 0.8581, 0.3461, 0.7272], ["O", 0.9096, 0.7379, 0.9151], ["O", 0.4925, 0.1121, 0.5648], ["O", 0.6172, 0.6543, 0.6475], ["O", 0.9716, 0.5012, 0.3216], ["O", 0.8506, 0.4575, 0.5662], ["Y", 0.2999, 0.557, 0.4582], ["Y", 0.8121, 0.6082, 0.2382], ["O", 0.3534, 0.3997, 0.3415], ["Lu", 0.9414, 0.854, 0.3704], ["O", 0.9764, 0.6292, 0.7271], ["O", 0.192, 0.151, 0.7917], ["O", 0.9493, 0.7573, 0.2007], ["O", 0.4732, 0.6119, 0.3762], ["O", 0.3822, 0.6603, 0.8831], ["O", 0.0953, 0.9567, 0.3358], ["Y", 0.7287, 0.421, 0.9972], ["Lu", 0.4244, 0.265, 0.4576], ["Lu", 0.5487, 0.6666, 0.9931], ["Lu", 0.7723, 0.1191, 0.9452], ["O", 0.2791, 0.9829, 0.5284], ["O", 0.821, 0.8091, 0.6804], ["O", 0.7644, 0.2179, 0.603], ["Y", 0.1614, 0.1086, 0.4306], ["O", 0.8441, 0.4825, 0.8512], ["Lu", 0.2382, 0.2948, 0.215], ["Lu", 0.002, 0.8134, 0.7423], ["O", 0.0451, 0.7888, 0.5272], ["O", 0.0761, 0.2259, 0.1115], ["O", 0.5565, 0.3376, 0.1018], ["O", 0.0247, 0.3012, 0.6511], ["O", 0.4573, 0.1246, 0.8186], ["O", 0.2749, 0.2368, 0.5749], ["O", 0.194, 0.8087, 0.7865], ["Lu", 0.7676, 0.6583, 0.7939], ["Lu", 0.4696, 0.2508, 0.956], ["O", 0.1206, 0.5008, 0.5332], ["O", 0.3393, 0.529, 0.6509], ["O", 0.9928, 0.069, 0.5406], ["Lu", 0.9579, 0.8668, 0.0338], ["O", 0.5827, 0.2949, 0.3485], ["O", 0.3308, 0.7368, 0.5247], ["Y", 0.5083, 0.4897, 0.7314], ["O", 0.3884, 0.3908, 0.8602], ["Lu", 0.3343, 0.0762, 0.6839], ["Y", 0.1494, 0.119, 0.9798], ["O", 0.7932, 0.2505, 0.1008], ["Y", 0.0169, 0.1153, 0.7272], ["O", 0.8298, 0.7031, 0.4191], ["O", 0.1923, 0.4541, 0.1323], ["O", 0.1449, 0.4602, 0.8622], ["Lu", 0.0942, 0.5976, 0.1979], ["O", 0.4435, 0.896, 0.737], ["O", 0.9194, 0.493, 0.0907], ["Lu", 0.2082, 0.8326, 0.4277], ["O", 0.8049, 0.9789, 0.3418], ["Lu", 0.6876, 0.9244, 0.2099], ["O", 0.6683, 0.5622, 0.1129], ["O", 0.33, 0.1476, 0.3241], ["O", 0.0966, 0.2715, 0.3417], ["O", 0.3527, 0.894, 0.3075], ["O", 0.623, 0.5438, 0.8764], ["Lu", 0.3439, 0.7357, 0.7044], ["Lu", 0.0021, 0.5636, 0.9174], ["Lu", 0.4634, 0.9747, 0.4393], ["Lu", 0.6365, 0.2004, 0.1975], ["O", 0.5779, 0.0925, 0.0422], ["Lu", 0.6053, 0.1825, 0.703], ["O", 0.2077, 0.9547, 0.0559], ["O", 0.6596, 0.2795, 0.8615], ["O", 0.6881, 0.516, 0.3585], ["O", 0.0075, 0.9738, 0.875], ["Y", 0.4161, 0.73, 0.2387], ["Lu", 0.9477, 0.3256, 0.1947], ["O", 0.5999, 0.8683, 0.4994], ["Lu", 0.2878, 0.5106, 0.9761], ["O", 0.6236, 0.7594, 0.2517]]}, "structure_after_r2scan": {"lattice_angstrom": [[11.373, -0.575, -0.07], [-0.575, 11.462, -0.025], [-0.07, -0.025, 11.072]], "sites_fractional": [["O", 0.1548, 0.6592, 0.0206], ["Y", 0.3891, 0.0438, 0.1912], ["O", 0.3282, 0.2012, 0.0809], ["O", 0.6706, 0.0378, 0.7954], ["Lu", 0.6947, 0.367, 0.4734], ["Y", 0.5271, 0.9466, 0.8971], ["O", 0.7885, 0.9641, 0.0351], ["Lu", 0.9661, 0.6095, 0.5301], ["O", 0.5982, 0.0607, 0.3051], ["O", 0.8073, 0.266, 0.3504], ["Lu", 0.654, 0.6953, 0.4458], ["O", 0.4187, 0.5775, 0.1198], ["Y", 0.5265, 0.4741, 0.2475], ["O", 0.898, 0.1866, 0.8353], ["O", 0.5429, 0.3422, 0.6025], ["Lu", 0.769, 0.08, 0.4375], ["Lu", 0.6987, 0.8757, 0.697], ["Lu", 0.2753, 0.7975, 0.9731], ["O", 0.2321, 0.6737, 0.3074], ["Lu", 0.9802, 0.3585, 0.4562], ["O", 0.6465, 0.7924, 0.8717], ["O", 0.4689, 0.8344, 0.0626], ["Y", 0.1791, 0.3681, 0.6971], ["Lu", 0.848, 0.3233, 0.7229], ["O", 0.8844, 0.7095, 0.9427], ["O", 0.4487, 0.0971, 0.5645], ["O", 0.6676, 0.6832, 0.6386], ["O", 0.9683, 0.5096, 0.3295], ["O", 0.8496, 0.4456, 0.5672], ["Y", 0.2982, 0.552, 0.4549], ["Y", 0.8224, 0.6097, 0.2382], ["O", 0.3447, 0.4001, 0.3475], ["Lu", 0.9419, 0.8737, 0.3754], ["O", 0.9689, 0.6556, 0.7213], ["O", 0.1699, 0.1791, 0.7989], ["O", 0.9649, 0.7596, 0.2014], ["O", 0.4759, 0.6186, 0.3867], ["O", 0.387, 0.6572, 0.8905], ["O", 0.1126, 0.9567, 0.3345], ["Y", 0.7305, 0.4289, 0.9954], ["Lu", 0.4106, 0.2561, 0.4553], ["Lu", 0.5588, 0.6671, 0.995], ["Lu", 0.7644, 0.1266, 0.949], ["O", 0.1472, 0.9976, 0.6165], ["O", 0.8863, 0.903, 0.7036], ["O", 0.7378, 0.2074, 0.5907], ["Y", 0.1266, 0.1126, 0.4398], ["O", 0.8453, 0.4728, 0.8367], ["Lu", 0.2304, 0.2894, 0.2168], ["Lu", 0.057, 0.8329, 0.712], ["O", 0.0637, 0.7772, 0.517], ["O", 0.0756, 0.2065, 0.0984], ["O", 0.5716, 0.3435, 0.1009], ["O", 0.0076, 0.2753, 0.6299], ["O", 0.4349, 0.1056, 0.8286], ["O", 0.2612, 0.2395, 0.5742], ["O", 0.2343, 0.8151, 0.7903], ["Lu", 0.7762, 0.6469, 0.7924], ["Lu", 0.4713, 0.2465, 0.9631], ["O", 0.1159, 0.4883, 0.5351], ["O", 0.3515, 0.5367, 0.6462], ["O", 0.9419, 0.0539, 0.4965], ["Lu", 0.9331, 0.8622, 0.0303], ["O", 0.5607, 0.3043, 0.3435], ["O", 0.3427, 0.7721, 0.5259], ["Y", 0.4982, 0.4688, 0.7386], ["O", 0.3833, 0.3836, 0.8724], ["Lu", 0.293, 0.0976, 0.6928], ["Y", 0.1629, 0.1018, 0.9797], ["O", 0.8008, 0.2646, 0.0846], ["Y", 0.9887, 0.0854, 0.7085], ["O", 0.8421, 0.708, 0.4207], ["O", 0.1641, 0.4433, 0.138], ["O", 0.1384, 0.4675, 0.8523], ["Lu", 0.0899, 0.6002, 0.195], ["O", 0.4898, 0.8805, 0.7014], ["O", 0.9237, 0.4993, 0.086], ["Lu", 0.2123, 0.8287, 0.4077], ["O", 0.8198, 0.9724, 0.291], ["Lu", 0.6694, 0.936, 0.1853], ["O", 0.6728, 0.5688, 0.1146], ["O", 0.3019, 0.1489, 0.3285], ["O", 0.076, 0.2672, 0.3331], ["O", 0.3827, 0.9024, 0.3267], ["O", 0.6257, 0.5431, 0.8706], ["Lu", 0.3664, 0.7274, 0.7074], ["Lu", 0.0035, 0.5709, 0.9064], ["Lu", 0.4786, 0.9288, 0.5028], ["Lu", 0.6578, 0.2208, 0.2118], ["O", 0.5734, 0.0893, 0.0573], ["Lu", 0.5843, 0.1717, 0.6994], ["O", 0.266, 0.9604, 0.0584], ["O", 0.6518, 0.2798, 0.8531], ["O", 0.6855, 0.5235, 0.3672], ["O", 0.0481, 0.9492, 0.8984], ["Y", 0.4278, 0.7345, 0.2426], ["Lu", 0.9675, 0.3269, 0.1669], ["O", 0.6619, 0.9129, 0.5087], ["Lu", 0.2808, 0.5051, 0.9806], ["O", 0.6247, 0.7701, 0.2597]]}, "run_times": ["r²SCAN and HSE06 on the channel's crystal in our DFT code (4 atoms): 11 s on 16 vCPUs (Intel Xeon).", "melt, quench and vibrations of the glass with PET-MAD, 6 runs (100 atoms): 1,653 to 2,223 s each on 4 vCPUs (AMD EPYC).", "r²SCAN relaxation of the glass in our DFT code, 6 runs (100 atoms): 306 to 898 s each on 16 vCPUs (AMD EPYC, Intel Xeon).", "levels of the glass in our DFT code, once with HSE06 and twice with dielectric-dependent PBE0, 6 runs (100 atoms): 467 to 978 s each on 16 vCPUs (AMD EPYC, Intel Xeon).", "melt and quench of the insulator on the channel with PET-MAD, 10 runs (277 atoms): 701 to 1,663 s each on 16 vCPUs (AMD EPYC, Intel Xeon).", "r²SCAN relaxation of the stack in our DFT code, 10 runs (367 atoms): 334 to 920 s each on 16 vCPUs (AMD EPYC, Intel Xeon)."]}